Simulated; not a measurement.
{"formula": "Hf5TaCo6", "space_group": "Immm", "property": "relaxed structure and formation energy", "method": {"name": "r²SCAN", "program": "dft", "known_error": "On magnetic metals in our tests, it missed measured formation enthalpies by 0.08 eV per atom and volumes by 2% on average. Its competing phases and elements may have used any of our builds. Put on one zero, their energies agreed within 0.13 meV per atom in nine of ten, but about one magnetic run in fifty ended in another state."}, "notes": ["A learned potential took the relaxation's first steps, and DFT finished it. No distortion of lower symmetry was looked for, except any that an order of spins or orbitals brings, so the crystal may be unstable against one.", "The values with spin–orbit coupling rest on a further run, with no atom moved and the spins started along c. All the others leave it out.", "The hull is built from a list of measured and predicted phases of these elements, in the same method. Most of those were relaxed by a learned potential and then loosely by DFT, which in a few left the potential's cell as it was.", "In our tests the cohesive energies of 22 transition metals missed by 0.4 eV per atom on average, and a compound carries its elements' errors in proportion.", "The states at the Fermi level are averaged over about 0.1 eV.", "A label such as Hf1 counts that element's sites, in the structure's order.", "The formation energy is relative to hcp Hf, bcc Ta and ferromagnetic fcc Co (lower in r²SCAN than its usual form).", "Our list of phases has no other structure of this formula, so none was compared.", "r²SCAN puts the magnetic metals Cr, Fe and Co too low in energy beside many of their compounds, so one that has been made can seem unstable, most of all where that element is among its competing phases. In our tests, the formation energies of CoSb, Co₂P, Zr₂Co, HfCo₂, FeGe, FeSi and Cr₃Si lay about 0.1 to 0.2 eV per atom above measured ones, but those of Pt's alloys with Cr or Fe (CrPt₃, FePt, FePt₃ and Fe₃Pt) lay about as far below.", "r²SCAN can give a metal moments that are too large, or that the real one lacks, and can choose the wrong order."], "structure": {"cell": {"a": 4.454, "b": 6.308, "c": 13.356}, "sites": [["Hf", "2a", 0, 0, 0], ["Hf", "4i", 0, 0, 0.334], ["Hf", "4j", 0.5, 0, 0.1668], ["Ta", "2d", 0.5, 0, 0.5], ["Co", "4h", 0, 0.2431, 0.5], ["Co", "8l", 0, 0.2539, 0.1638]], "relaxed_in": "r²SCAN", "before_relaxation": {"source": "a calculated one from the Alexandria database", "space_group": "Immm", "cell": {"a": 4.407, "b": 6.359, "c": 13.247}, "sites": [["Hf", "2a", 0, 0, 0], ["Hf", "4i", 0, 0, 0.3335], ["Hf", "4j", 0.5, 0, 0.1663], ["Ta", "2d", 0.5, 0, 0.5], ["Co", "4h", 0, 0.2389, 0.5], ["Co", "8l", 0, 0.2555, 0.1618]]}}, "values": {"formation_energy_eV_per_atom": -0.359, "energy_above_hull_meV_per_atom": 19, "cohesive_energy_eV_per_atom": 6.04, "band_gap_eV": 0.0, "states_at_fermi_level_per_eV_per_atom": 0.51, "unenhanced_sommerfeld_coefficient_mJ_per_K2_per_mol_of_atoms": 1.2, "density_g_per_cm3": 12.63, "volume_Å3_per_atom": 15.64, "magnetic_order": "ferromagnetic", "kind_of_order_is_decided_in_this_method": true, "net_moment_μB_per_formula_unit": 6.7, "formation_energy_with_spin_orbit_eV_per_atom": -0.369, "band_gap_with_spin_orbit_eV": 0.0, "states_at_fermi_level_with_spin_orbit_per_eV_per_atom": 0.51, "dimensions_of_bonding": 3, "is_polar": false, "nearest_neighbours_Å": {"Ta–Co": 2.68, "Hf–Co": 2.7}, "neighbours": {"Hf1": "8 Co (4 at 2.71 and 4 at 2.75 Å), 4 Hf at 3.15 Å and 2 Ta at 3.15 Å", "Hf2": "8 Co (2 at 2.70, 4 at 2.72 and 2 at 2.78 Å), 2 Ta at 3.14 Å and 4 Hf at 3.15 Å", "Hf3": "8 Co (6 at 2.74 and 2 at 2.76 Å) and 6 Hf at 3.15 Å", "Ta": "8 Co (4 at 2.68 and 4 at 2.70 Å) and 6 Hf (4 at 3.14 and 2 at 3.15 Å)", "Co1": "6 Hf (2 at 2.70, 2 at 2.75 and 2 at 2.76 Å), 2 Ta at 2.70 Å and 6 Co (1 at 3.07, 4 at 3.12 and 1 at 3.24 Å)", "Co2": "1 Ta at 2.68 Å, 7 Hf at 2.71 to 2.78 Å and 6 Co (1 at 3.11, 2 at 3.12 and 3 at 3.20 Å)"}, "lowest_mixture_of_other_formulas": [{"formula": "HfCo", "space_group": "Pm-3m", "share_of_atoms": 0.833, "formation_energy_eV_per_atom": -0.412, "structure_is_from": "the Materials Project"}, {"formula": "TaCo", "space_group": "Pm-3m", "share_of_atoms": 0.167, "formation_energy_eV_per_atom": -0.207, "structure_is_from": "the Materials Project"}], "energy_above_that_mixture_meV_per_atom": 19}, "run_times": {"relaxation_and_ground_state": ["The learned potential PET-OMat, first guess at the structure, which DFT may not use (12 atoms): 11 s on 4 vCPUs (AMD EPYC).", "r²SCAN single point, 8 runs (12 atoms): from 33 s (48 k-points, spin-polarised) to 89 s (200 k-points, spin-polarised, light settings) on 4 vCPUs (Intel Xeon), summing to 8.3 min.", "r²SCAN single point, 19 runs (spin-polarised): from 17 s (24 atoms, 100 k-points, light settings) to 4.6 min (48 atoms, 128 k-points) on 16 vCPUs, summing to 18 min.", "r²SCAN relaxation, 7 runs (spin-polarised): from 19 s (12 atoms, 192 k-points, 5 steps) to 8.8 min (48 atoms, 128 k-points, 4 steps) on 16 vCPUs, summing to 19 min.", "r²SCAN single point with band energies (12 atoms, 512 k-points, bands at 220 k-points, spin-polarised): 81 s on 16 vCPUs (Intel Xeon).", "r²SCAN single point with density of states (12 atoms, 135 k-points, 1,080-point k-mesh for the density of states, spin-polarised): 29 s on 16 vCPUs (Intel Xeon).", "r²SCAN+SOC single point with density of states (12 atoms, 135 k-points, 1,080-point k-mesh for the density of states): 2.0 min on 16 vCPUs (Intel Xeon).", "Together these used 12 vCPU-hours."]}}